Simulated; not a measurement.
{"formula": "C15H14N4O", "space_group": "P-1", "property": "effective masses", "method": {"name": "r²SCAN+rVV10 without spin–orbit coupling or phonons, as the bare bands' conductivity masses, averaged over each edge's carriers at 300 K", "program": "The DFT code and BoltzTraP2 26.3.1"}, "notes": ["A carrier's mass is the harmonic mean over directions.", "The distance to the next band is the least at one k-point, among the states within 0.1 eV of the edge.", "A density-of-states mass gives the effective density of states at 300 K, and can lie under the conductivity mass where a band isn't parabolic.", "Values are capped at 50 mₑ. A heavier mass is only rough, and the interpolation's noise can make it far too light.", "Coordinates of k are in the reciprocal axes of the conventional cell.", "The remaining notes are on the crystal's structure and ground state.", "In a crystal of molecules, the gap in r²SCAN+rVV10 was typically 35 to 45% narrower than by G₀W₀ in our tests."], "values": {"electron_mass_mₑ": 13, "electron_masses_by_direction_mₑ": {"at 2° from a": 5.8, "at 5° from [01−1]": 30, "at 16° from [011]": "over 50"}, "electron_density_of_states_mass_mₑ": 11, "effective_density_of_conduction_states_at_300_K_per_cm3": 9e+20, "conduction_bottom_at": "near k = (0.07, 0.36, 0.34)", "distance_to_the_next_conduction_band_eV": 0.05, "hole_mass_mₑ": 28, "hole_masses_by_direction_mₑ": {"at 2° from c": 12, "at 8° from the normal to the ac plane": "over 50", "normal to the bc plane": "over 50"}, "hole_density_of_states_mass_mₑ": 15, "effective_density_of_valence_states_at_300_K_per_cm3": 1.5e+21, "valence_top_at": "zone-boundary point k = (0, 0, 0.5)", "distance_to_the_next_valence_band_eV": 0.01}, "structure": {"cell": {"a": 6.492, "b": 9.189, "c": 10.799, "alpha": 100.27, "beta": 100.74, "gamma": 96.55}, "sites": [["C", "2i", 0.0293, 0.404, 0.1189], ["C", "2i", 0.0288, 0.5471, 0.1869], ["C", "2i", 0.0267, 0.1298, 0.7602], ["C", "2i", 0.0257, 0.241, 0.5737], ["C", "2i", 0.0637, 0.3119, 0.4751], ["C", "2i", 0.1245, 0.1023, 0.8783], ["C", "2i", 0.1505, 0.2482, 0.7068], ["C", "2i", 0.1592, 0.4052, 0.7883], ["C", "2i", 0.1716, 0.9503, 0.2982], ["C", "2i", 0.1755, 0.8417, 0.4751], ["C", "2i", 0.16, 0.6951, 0.9267], ["C", "2i", 0.2525, 0.4123, 0.465], ["C", "2i", 0.3479, 0.5048, 0.8356], ["C", "2i", 0.3486, 0.6488, 0.9042], ["C", "2i", 0.3726, 0.2095, 0.7023], ["H", "2i", 0.1358, 0.7049, 0.7083], ["H", "2i", 0.1761, 0.3687, 0.0999], ["H", "2i", 0.1762, 0.6248, 0.2205], ["H", "2i", 0.1604, 0.8077, 0.9782], ["H", "2i", 0.2096, 0.4873, 0.4], ["H", "2i", 0.2432, 0.0604, 0.1586], ["H", "2i", 0.3284, 0.4802, 0.5594], ["H", "2i", 0.368, 0.3471, 0.4292], ["H", "2i", 0.3582, 0.0969, 0.6465], ["H", "2i", 0.4355, 0.0919, 0.301], ["H", "2i", 0.4648, 0.2142, 0.799], ["H", "2i", 0.4594, 0.2857, 0.6563], ["H", "2i", 0.4969, 0.4711, 0.82], ["H", "2i", 0.4964, 0.7253, 0.9397], ["O", "2i", 0.2793, 0.935, 0.4148], ["N", "2i", 0.112, 0.7307, 0.6199], ["N", "2i", 0.2115, 0.0832, 0.9771], ["N", "2i", 0.2639, 0.826, 0.5918], ["N", "2i", 0.2831, 0.0523, 0.2526]], "relaxed_in": "r²SCAN+rVV10", "starting_structure": "a measured one from the Crystallography Open Database"}, "ground_state": {"method": "r²SCAN+rVV10", "program": "dft", "energy_above_hull_meV_per_atom": 225, "magnetic_order": "none"}, "notes_on_the_results": {"notes": ["Electrons, whose edge lies at a point near k = (0.07, 0.36, 0.34): 5.79 mₑ at 2° from a, 30.0 at 5° from [01−1] and 56 at 16° from [011], with a harmonic mean of 13.4. Their density-of-states mass, with all bands and valleys, is 10.9 mₑ. At the edge's own wavevector, the next band lies 0.10 eV higher. Among the states within 0.1 eV of the edge, that vertical distance falls to about 0.05 eV.", "Holes, whose edge lies at the zone-boundary point k = (0, 0, 0.5): 11.7 mₑ at 2° from c, 54 at 8° from the normal to the ac plane and 290 normal to the bc plane, with a harmonic mean of 28.0. Their density-of-states mass, with all bands and valleys, is 15.0 mₑ. At the edge's own wavevector, the next band lies 0.13 eV lower. Among the states within 0.1 eV of the edge, that vertical distance falls to about 0.01 eV.", "The remaining notes are on the crystal's structure and ground state.", "Its volume ends 6% smaller than in the measured structure from which it began. The calculation leaves out thermal and zero-point expansion."], "on_the_method": {"known_error": "We have no test on crystals of molecules or on bands as narrow as its electrons' and holes', whose masses depend strongly on the functional, and whose real carriers often hop as small polarons."}}, "run_times": {"this_property": ["r²SCAN+rVV10 single point with band energies, 5 runs (68 atoms, 16 k-points): from 9 s (bands at 1 k-point) to 72 s (bands at 320 k-points) on 16 vCPUs (Intel Xeon), summing to 3.9 min.", "BoltzTraP2, band interpolation and Boltzmann transport (68 atoms, 6 bands, 309 irreducible k-points): 2 s on 4 vCPUs (AMD EPYC).", "Together these used 63 vCPU-minutes."]}}